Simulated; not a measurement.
{"formula": "CsRb2PuBr6", "space_group": "P2_1/c", "property": "magnetic ground state among collinear orders", "method": {"name": "r²SCAN+U (U = 1 eV on Pu)", "program": "dft", "known_error": "Our tests don't give its error for the magnetic order of a compound of Np or Pu, and it can choose the wrong order, or give one to a crystal that really has none."}, "notes": ["The moments are spins alone, and a site's is that within a sphere whose radius is about 0.4 of its atom's shortest bond.", "The values with spin–orbit coupling rest on a further run, with no atom moved and the spins started along c. All the others leave it out. A small change in an actinide's spin doesn't show that the coupling matters little.", "The moments on plutonium are the spins alone, without the orbital moment, which opposes the spin and is usually as large or larger. The real moments on plutonium, and their order, may be quite different, or they may vanish. With five 5f electrons plutonium's real moment is about 1 μB at most, and with six it is zero, so a larger spin here doesn't mean a larger real moment.", "This is the lowest state found from six collinear starts.", "With spin–orbit coupling a gap in r²SCAN+U is usually too narrow, so it needn't be nearer the real one than the gap without."], "caution": "Some of these results are doubtful; see the notes after them.", "structure": {"cell": {"a": 8.191, "b": 8.978, "c": 14.654, "beta": 128.11}, "sites": [["Cs", "2a", 0, 0, 0], ["Rb", "4e", 0.2647, 0.0756, 0.734], ["Pu", "2d", 0.5, 0, 0.5], ["Br", "4e", 0.1268, 0.0843, 0.2762], ["Br", "4e", 0.2595, 0.6649, 0.0476], ["Br", "4e", 0.4439, 0.2367, 0.0957]], "relaxed_in": "r²SCAN+U (U = 1 eV on Pu)", "starting_structure": "a calculated one from the Alexandria database"}, "values": {"magnetic_order": "ferromagnetic", "kind_of_order_is_decided_in_this_method": false, "net_moment_μB_per_formula_unit": 5.0, "magnetisation_T": 0.14, "site_moments_μB": {"Pu": 4.81}, "with_spin_orbit": {"sizes_of_spin_moments_μB": {"Pu": 4.64}, "net_spin_moment_μB_per_formula_unit": 4.86}, "without_it_on_the_same_k_points": {"sizes_of_spin_moments_μB": {"Pu": 4.81}, "net_spin_moment_μB_per_formula_unit": 5.0}}, "ground_state": {"method": "r²SCAN+U", "program": "dft", "energy_above_hull_meV_per_atom": 24}, "notes_on_the_results": {"notes": ["The magnetic order is undecided, since the lowest states are too close to rank with confidence. One of them has opposed spins and no net moment, and the values are for another. The spins lie 8.2 Å or more apart and hardly couple, so they would be paramagnetic at all but the lowest temperatures.", "The electrons with a U may settle in several states, and this is the lowest that a search found in this cell."]}}